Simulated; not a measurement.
{"material": "Y₅Ge₃ on 4H-SiC(0001)", "family": "contacts to silicon carbide", "design": {"semiconductor": "4H-SiC", "face": "(0001)", "contact": "Y5Ge3"}, "name": "Y₅Ge₃ on 4H-SiC(0001)", "semiconductor": "4H-SiC", "semiconductor_face": "(0001)", "contact": "Y5Ge3", "contact_structure": "Mn₅Si₃ type", "contact_space_group": "P6_3/mcm", "spin": "none, so any magnetic order is left out", "terminating_element": null, "segregated_element": null, "method": "Periodic cells of alternating semiconductor and contact, each with two interfaces and its own orientation of the contact, which takes the strain. The learned potential PET-MAD chose each cell's endings and arrangement. Our DFT code then relaxed all but the semiconductor's middle in r²SCAN (PAW, 480 eV). A barrier joins r²SCAN's Fermi level to the bulk's HSE06 band edges through the electrostatic potential in that middle, with spin–orbit coupling in the valence edge. It is the named face's, and the interface energy is the mean of that face's and the opposite one's. The interface energy is against the bulk semiconductor and the strained contact, whose strain energy is the learned potential's, at the chemical potentials given, which are in the middle of any range that is left free, and against the pure element for any added atoms. That with no reservoir has each cell at the potentials that favour it least, of those that the two crystals allow. A relaxation has settled once its forces are under 0.12 eV/Å and the next step promises under 0.03 eV, or once they are under 0.35 eV/Å and two steps have gained under 0.03 eV.", "check_against_measurements": {"summary": "This method failed its comparison with measurements on such contacts. Against 8 published barriers of cleanly laid or reacted contacts on bare 6H-SiC, it was 0.39 eV off (root mean square), and 0.18 eV too high on average. Seven more, on oxygen-covered 3C-SiC, were 0.71 eV too low. Over all 15, the difference between two contacts was 0.51 eV off, which is worse than the 0.41 eV of predicting none, and had the right sign in only 12 of 23 pairs that differ by 0.2 eV or more. Most compounds, and interface energies, are unchecked. The calculated gaps are 0.11 to 0.14 eV under the measured ones in Hara's thesis (Kyoto University). So these values are this method's, and aren't known to be a real contact's.", "properties": {}}, "notes": ["with one cell, the barrier is that of the arrangement found, and another search could give a different one", "on this polar face the barrier is rough, as the potential's slope in the semiconductor's middle is followed in a straight line to the face", "every interface is clean and at 0 K; the search lets the outer 3 to 4 Å of each crystal mix, which for a reactive metal can take up most or all of the contact, as that may be only 11 Å thick", "the search is short and can miss the lowest arrangement, and the barriers have no image lowering or band bending", "the k-mesh is shifted to leave out the zone's centre, so states at a band's very edge aren't sampled; a negative barrier means that the Fermi level lies in the band, and its size is rough", "VASP supplied the band edges' small steps from the k-mesh to the true extrema, and the spin–orbit shift", "the search could add or remove outer atoms, so the element that meets the contact needn't be the one that usually ends this face"], "electron_barrier_eV": 1.13, "hole_barrier_eV": 2.0, "hse06_band_gap_eV": 3.14, "interface_energy_J_per_m2": 1.49, "interface_energy_with_no_reservoir_J_per_m2": 1.49, "values_are": "means over the cells", "cells_without_a_result": 0, "barrier_standard_error_eV": 0.27, "barrier_standard_error_is": "from the 0.27 eV by which such a contact's cells usually scatter", "chemical_potentials_against_the_elements_eV": {"Si": -0.36, "C": -0.36, "Y": -0.76, "Ge": -1.27}, "cells": [{"contact_face": "(0001)", "contact_strains_percent": [-4.2, -4.2], "area_angstrom2": 57.4, "formula": "C63Ge12Si63Y20", "electron_barrier_eV": 1.13, "hole_barrier_eV": 2.0, "interface_energy_J_per_m2": 1.49, "rough_electron_barrier_at_the_opposite_face_eV": 2.04, "k_mesh": [4, 4, 1], "largest_force_eV_per_angstrom": 0.152, "relaxation_settled": true, "thickest_mixed_layer_angstrom": 0.0, "contact_atoms": 32, "contact_atoms_over_3.6_angstrom_from_the_semiconductors": 22, "structure_from_the_learned_potential": {"lattice_angstrom": [[-1.538, 7.991, 0.0], [-6.152, -5.327, 0.0], [-2.023, -1.346, 36.824]], "species": ["Y", "Ge", "Ge", "Ge", "Y", "Y", "Y", "Y", "C", "C", "C", "C", "C", "C", "C", "Si", "Si", "Si", "Si", "Si", "Si", "Si", "C", "C", "C", "C", "C", "C", "C", "Si", "Si", "Si", "Si", "Si", "Si", "Si", "C", "C", "C", "C", "C", "C", "C", "Si", "Si", "Si", "Si", "Si", "Si", "Si", "C", "C", "C", "C", "C", "C", "C", "Si", "Si", "Si", "Si", "Si", "Si", "Si", "C", "C", "C", "C", "C", "C", "C", "Si", "Si", "Si", "Si", "Si", "Si", "Si", "C", "C", "C", "C", "C", "C", "C", "Si", "Si", "Si", "Si", "Si", "Si", "Si", "C", "C", "C", "C", "C", "C", "C", "Si", "Si", "Si", "Si", "Si", "Si", "Si", "C", "C", "C", "C", "C", "C", "C", "Si", "Si", "Si", "Si", "Si", "Si", "Si", "C", "C", "C", "C", "C", "C", "C", "Si", "Si", "Si", "Si", "Si", "Si", "Si", "Ge", "Ge", "Y", "Y", "Y", "Ge", "Y", "Y", "Y", "Ge", "Y", "Ge", "Ge", "Y", "Y", "Y", "Y", "Ge", "Ge", "Y", "Ge", "Y", "Y", "Y"], "cartesian_positions_angstrom": [[-5.771, -2.544, -14.751], [-4.05, 4.29, -14.09], [-4.932, 0.015, -13.923], [-0.622, 0.255, -13.927], [-2.855, 1.916, -12.483], [-1.382, 5.556, -12.384], [-3.164, -1.56, -12.135], [-6.141, 3.419, -12.055], [-4.584, -2.68, -10.474], [-3.059, 5.383, -10.45], [-1.601, 2.661, -10.441], [-3.077, 0.042, -10.413], [-4.592, 2.628, -10.408], [-7.638, 2.636, -10.401], [-6.216, -0.027, -10.374], [-6.194, -3.526, -9.849], [-4.674, -0.868, -9.806], [-4.548, 4.43, -9.788], [-1.493, -0.843, -9.784], [-1.578, 4.404, -9.76], [-6.135, 1.711, -9.741], [-3.095, 1.767, -9.702], [-6.153, -3.55, -7.915], [-4.616, -0.894, -7.893], [-4.608, 4.44, -7.888], [-1.537, -0.882, -7.876], [-1.555, 4.433, -7.858], [-6.144, 1.77, -7.85], [-3.078, 1.773, -7.827], [-6.153, 3.555, -7.268], [-3.075, -1.774, -7.262], [-6.155, -1.781, -7.26], [-1.527, 0.889, -7.245], [-1.541, 6.213, -7.244], [-4.616, 0.874, -7.229], [-3.082, 3.552, -7.225], [-1.532, 0.888, -5.348], [-3.08, 3.552, -5.336], [-6.152, -1.779, -5.356], [-1.539, 6.214, -5.346], [-3.076, -1.775, -5.357], [-4.613, 0.881, -5.339], [-6.151, 3.554, -5.36], [-6.148, -3.552, -4.729], [-1.537, 4.438, -4.727], [-4.615, -0.893, -4.727], [-6.152, 1.777, -4.73], [-1.538, -0.889, -4.729], [-3.074, 1.773, -4.725], [-4.617, 4.442, -4.728], [-6.152, -3.552, -2.836], [-1.538, 4.44, -2.836], [-4.614, -0.888, -2.836], [-6.152, 1.776, -2.836], [-1.538, -0.888, -2.836], [-3.076, 1.776, -2.836], [-4.614, 4.44, -2.836], [-4.614, -2.664, -2.205], [-6.152, 0.0, -2.205], [-3.076, 0.0, -2.205], [-4.614, 2.664, -2.205], [0.0, 0.0, -2.205], [-1.538, 2.664, -2.205], [-3.076, 5.327, -2.205], [-4.614, -2.664, -0.312], [-6.152, 0.0, -0.312], [-3.076, 0.0, -0.312], [-4.614, 2.664, -0.312], [0.0, 0.0, -0.312], [-1.538, 2.664, -0.312], [-3.076, 5.327, -0.312], [-6.152, -3.552, 0.312], [-1.538, 4.44, 0.312], [-4.614, -0.888, 0.312], [-6.152, 1.776, 0.312], [-1.538, -0.888, 0.312], [-3.076, 1.776, 0.312], [-4.614, 4.44, 0.312], [-6.152, -3.552, 2.199], [-1.538, 4.44, 2.199], [-4.614, -0.888, 2.199], [-6.152, 1.776, 2.199], [-1.538, -0.888, 2.199], [-3.076, 1.776, 2.199], [-4.614, 4.44, 2.199], [-1.538, 0.888, 2.83], [-3.076, 3.552, 2.83], [-6.152, -1.776, 2.83], [-1.538, 6.215, 2.83], [-3.076, -1.776, 2.83], [-4.614, 0.888, 2.83], [-6.152, 3.552, 2.83], [-1.54, 0.896, 4.736], [-3.081, 3.549, 4.733], [-6.145, -1.774, 4.729], [-1.538, 6.218, 4.729], [-3.074, -1.779, 4.728], [-4.609, 0.888, 4.736], [-6.157, 3.558, 4.726], [-6.154, -3.544, 5.354], [-1.538, 4.433, 5.332], [-4.603, -0.891, 5.349], [-6.148, 1.785, 5.336], [-1.542, -0.88, 5.339], [-3.077, 1.778, 5.37], [-4.621, 4.435, 5.349], [-1.535, 4.43, 7.213], [-6.144, 1.79, 7.224], [-1.543, -0.878, 7.23], [-4.595, -0.894, 7.253], [-4.627, 4.433, 7.255], [-6.153, -3.542, 7.262], [-3.078, 1.779, 7.298], [-6.148, 0.006, 7.797], [-3.073, 5.328, 7.81], [-1.538, 7.99, 7.842], [-4.625, 2.668, 7.904], [-1.532, 2.674, 7.902], [-4.617, -2.665, 7.9], [-3.067, -0.002, 7.907], [-6.152, 0.02, 9.648], [-3.064, 5.328, 9.665], [-1.545, 7.966, 9.725], [-4.624, -2.666, 9.845], [-1.521, 2.671, 9.845], [-4.637, 2.678, 9.87], [-3.078, -0.004, 9.871], [-1.516, 4.508, 10.332], [-6.194, 1.732, 10.38], [-1.503, -0.95, 10.387], [-4.681, -0.864, 10.386], [-4.562, 4.498, 10.42], [-6.151, -3.624, 10.471], [-3.076, 1.805, 10.488], [-5.596, -0.165, 12.618], [-3.804, 5.113, 12.74], [-1.613, 3.149, 12.766], [-2.756, -0.022, 12.76], [-4.906, 2.591, 12.882], [-6.121, -4.405, 12.869], [-1.592, 6.283, 14.185], [-4.629, -2.371, 14.337], [-1.272, 1.323, 15.778], [-6.209, 2.997, 15.763], [-4.615, 0.668, 16.113], [-6.835, -1.235, 16.079], [-2.484, -1.226, 16.064], [-3.518, 3.891, 16.082], [-1.469, 6.567, 17.71], [-4.673, -2.729, 17.729], [-2.72, -0.007, 19.081], [-3.73, 5.108, 19.234], [-5.551, -0.161, 19.208], [-1.604, 3.242, 19.076], [-6.158, -4.463, 19.592], [-4.909, 2.562, 20.095], [-1.742, 6.116, 21.29], [-4.629, -2.182, 21.231]]}, "structure_relaxed_in_r2scan": {"lattice_angstrom": [[-1.538, 7.991, 0.0], [-6.152, -5.327, 0.0], [-1.913, -1.44, 36.894]], "species": ["Y", "Ge", "Ge", "Ge", "Y", "Y", "Y", "Y", "C", "C", "C", "C", "C", "C", "C", "Si", "Si", "Si", "Si", "Si", "Si", "Si", "C", "C", "C", "C", "C", "C", "C", "Si", "Si", "Si", "Si", "Si", "Si", "Si", "C", "C", "C", "C", "C", "C", "C", "Si", "Si", "Si", "Si", "Si", "Si", "Si", "C", "C", "C", "C", "C", "C", "C", "Si", "Si", "Si", "Si", "Si", "Si", "Si", "C", "C", "C", "C", "C", "C", "C", "Si", "Si", "Si", "Si", "Si", "Si", "Si", "C", "C", "C", "C", "C", "C", "C", "Si", "Si", "Si", "Si", "Si", "Si", "Si", "C", "C", "C", "C", "C", "C", "C", "Si", "Si", "Si", "Si", "Si", "Si", "Si", "C", "C", "C", "C", "C", "C", "C", "Si", "Si", "Si", "Si", "Si", "Si", "Si", "C", "C", "C", "C", "C", "C", "C", "Si", "Si", "Si", "Si", "Si", "Si", "Si", "Ge", "Ge", "Y", "Y", "Y", "Ge", "Y", "Y", "Y", "Ge", "Y", "Ge", "Ge", "Y", "Y", "Y", "Y", "Ge", "Ge", "Y", "Ge", "Y", "Y", "Y"], "cartesian_positions_angstrom": [[-5.782, -2.569, -14.8], [-4.136, 4.274, -14.155], [-4.955, -0.018, -13.94], [-0.672, 0.259, -13.934], [-2.927, 1.904, -12.454], [-1.362, 5.567, -12.34], [-3.143, -1.575, -12.112], [-6.172, 3.444, -12.039], [-4.587, -2.676, -10.477], [-3.063, 5.374, -10.455], [-1.597, 2.668, -10.43], [-3.077, 0.049, -10.422], [-4.592, 2.628, -10.42], [-7.646, 2.63, -10.401], [-6.204, -0.022, -10.362], [-6.199, -3.524, -9.842], [-4.671, -0.862, -9.805], [-4.555, 4.425, -9.787], [-1.5, -0.848, -9.778], [-1.568, 4.405, -9.748], [-6.134, 1.716, -9.736], [-3.087, 1.778, -9.695], [-6.151, -3.549, -7.912], [-4.613, -0.893, -7.894], [-4.607, 4.441, -7.886], [-1.537, -0.88, -7.876], [-1.556, 4.438, -7.854], [-6.143, 1.774, -7.847], [-3.078, 1.776, -7.829], [-6.153, 3.557, -7.264], [-3.075, -1.771, -7.261], [-6.154, -1.777, -7.262], [-1.528, 0.89, -7.246], [-1.541, 6.217, -7.243], [-4.616, 0.878, -7.231], [-3.081, 3.554, -7.225], [-1.532, 0.89, -5.347], [-3.081, 3.552, -5.335], [-6.152, -1.777, -5.356], [-1.539, 6.216, -5.345], [-3.076, -1.776, -5.355], [-4.614, 0.882, -5.338], [-6.152, 3.557, -5.357], [-6.149, -3.55, -4.729], [-1.538, 4.44, -4.729], [-4.613, -0.892, -4.728], [-6.153, 1.778, -4.73], [-1.538, -0.888, -4.729], [-3.075, 1.774, -4.726], [-4.617, 4.442, -4.728], [-6.152, -3.552, -2.836], [-1.538, 4.44, -2.836], [-4.614, -0.888, -2.836], [-6.152, 1.776, -2.836], [-1.538, -0.888, -2.836], [-3.076, 1.776, -2.836], [-4.614, 4.44, -2.836], [-4.614, -2.664, -2.205], [-6.152, 0.0, -2.205], [-3.076, 0.0, -2.205], [-4.614, 2.664, -2.205], [0.0, 0.0, -2.205], [-1.538, 2.664, -2.205], [-3.076, 5.327, -2.205], [-4.614, -2.664, -0.312], [-6.152, 0.0, -0.312], [-3.076, 0.0, -0.312], [-4.614, 2.664, -0.312], [0.0, 0.0, -0.312], [-1.538, 2.664, -0.312], [-3.076, 5.327, -0.312], [-6.152, -3.552, 0.312], [-1.538, 4.44, 0.312], [-4.614, -0.888, 0.312], [-6.152, 1.776, 0.312], [-1.538, -0.888, 0.312], [-3.076, 1.776, 0.312], [-4.614, 4.44, 0.312], [-6.152, -3.552, 2.199], [-1.538, 4.44, 2.199], [-4.614, -0.888, 2.199], [-6.152, 1.776, 2.199], [-1.538, -0.888, 2.199], [-3.076, 1.776, 2.199], [-4.614, 4.44, 2.199], [-1.538, 0.888, 2.83], [-3.076, 3.552, 2.83], [-6.152, -1.776, 2.83], [-1.538, 6.215, 2.83], [-3.076, -1.776, 2.83], [-4.614, 0.888, 2.83], [-6.152, 3.552, 2.83], [-1.543, 0.902, 4.732], [-3.086, 3.556, 4.73], [-6.153, -1.768, 4.725], [-1.542, 6.223, 4.726], [-3.08, -1.772, 4.726], [-4.613, 0.894, 4.733], [-6.16, 3.563, 4.725], [-6.157, -3.537, 5.354], [-1.544, 4.442, 5.337], [-4.613, -0.884, 5.35], [-6.152, 1.789, 5.338], [-1.546, -0.875, 5.339], [-3.08, 1.786, 5.364], [-4.625, 4.444, 5.352], [-1.547, 4.443, 7.218], [-6.153, 1.799, 7.221], [-1.554, -0.868, 7.221], [-4.617, -0.881, 7.25], [-4.632, 4.449, 7.254], [-6.16, -3.53, 7.256], [-3.083, 1.793, 7.28], [-6.168, 0.022, 7.82], [-3.079, 5.345, 7.828], [-1.55, 8.0, 7.841], [-4.628, 2.679, 7.898], [-1.541, 2.683, 7.9], [-4.624, -2.652, 7.904], [-3.084, 0.011, 7.89], [-6.178, 0.042, 9.68], [-3.071, 5.351, 9.688], [-1.559, 7.99, 9.71], [-4.627, -2.649, 9.848], [-1.531, 2.682, 9.842], [-4.632, 2.698, 9.849], [-3.102, 0.008, 9.816], [-1.541, 4.523, 10.364], [-6.215, 1.776, 10.388], [-1.52, -0.906, 10.396], [-4.697, -0.84, 10.393], [-4.566, 4.512, 10.418], [-6.151, -3.615, 10.439], [-3.087, 1.788, 10.472], [-5.493, -0.4, 12.68], [-3.807, 5.021, 12.764], [-1.573, 3.06, 12.74], [-2.703, -0.101, 12.816], [-4.907, 2.477, 12.854], [-6.068, -4.482, 12.861], [-1.53, 6.149, 14.149], [-4.577, -2.484, 14.401], [-1.182, 1.187, 15.793], [-6.141, 2.85, 15.768], [-4.539, 0.545, 16.18], [-6.766, -1.348, 16.12], [-2.406, -1.36, 16.101], [-3.446, 3.755, 16.074], [-1.392, 6.446, 17.744], [-4.586, -2.877, 17.775], [-2.638, -0.133, 19.113], [-3.655, 4.985, 19.281], [-5.475, -0.288, 19.244], [-1.529, 3.119, 19.075], [-6.052, -4.597, 19.621], [-4.799, 2.426, 20.169], [-1.683, 6.0, 21.344], [-4.549, -2.306, 21.291]]}}], "run_times": ["structure search with the learned potential PET-MAD (158 atoms): 653 s on 16 vCPUs (AMD EPYC).", "r²SCAN relaxation in our DFT code (158 atoms): 160 s on 16 vCPUs (AMD EPYC).", "r²SCAN single point in our DFT code (158 atoms): 409 s on 16 vCPUs (AMD EPYC)."]}